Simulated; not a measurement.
{"formula": "BaV2TeO8", "space_group": "P2_1/c", "property": "point defect", "of": {"defect": "F on O's site", "site": ["O", "4e", 0.3737, 0.543, 0.9543]}, "method": {"name": "r²SCAN supercell at one k-point, searched from several starting structures in PBEsol, relaxed in VASP, given its energies by single points in our DFT code, corrected for its size, and set against HSE06's band edges", "program": "VASP 6.6.1 for the supercells' structures, with our DFT code for their energies, our DFT code for the band edges and the permittivity, our DFT code for the search for higher spins, and pydefect 0.10.1 for the correction", "known_error": "Twenty donors' levels were 0.15 eV from measured ones on average, but the seven deeper than 0.1 eV were 0.4 off and the worst 1.4; formation energies were 0.5 eV off for Schottky and Frenkel pairs, nearly all in halides, and a like calculation of neutral oxygen vacancies was 0.8 eV off. All those tests but the oxygen vacancies' had VASP's energies for the supercells, and not our DFT code's. For those energies the cells weren't relaxed again in our DFT code, which would usually change the energies only slightly. A capture's relaxation and emission peak are more sensitive to that."}, "notes": ["The remaining notes are on the crystal's structure and ground state.", "In our tests on thirteen oxides of pentavalent V, the gap in r²SCAN was from 13% narrower than the measured one to 30% wider, and more often wider."], "caution": "Some of these results are doubtful; see the notes after them.", "values": {"host_band_gap_eV": 3.88, "stable_charges": [1, 0], "further_charges_may_be_stable": true, "transition_levels": [{"charges": "+1/0", "above_valence_band_eV": 2.37, "below_conduction_band_eV": 1.51}], "formation_energy_with_fermi_level_at_valence_band_top_eV": {"+1": -1.41, "0": 0.95}, "formation_energy_with_fermi_level_in_mid_gap_eV": 0.53, "growth_for_these_energies": {"favours_the_defect": "most", "chemical_potentials_from_elements_at_0_K_eV": {"F": -2.98, "O": -1.41}, "in_equilibrium_with": ["solid BaV₂O₆ from the Materials Project", "solid BaF₂ from the Materials Project", "solid BaV₃O₈ from the Materials Project"]}, "unpaired_electrons": {"+1": 0, "0": 1}, "capture_of_a_carrier": {"charge_before": 0, "captures": "hole", "zero_phonon_line_eV": 2.37, "relaxation_energy_eV": 1.19, "mean_phonon_energy_meV": 67, "huang_rhys_factor": null, "classical_barrier_to_nonradiative_capture_eV": 0.29, "emission_peak_if_radiative_eV": 1.18, "emission_width_at_300_K_eV": 0.72}}, "structure": {"cell": {"a": 9.675, "b": 5.625, "c": 14.302, "beta": 111.8}, "sites": [["Ba", "4e", 0.2533, 0.1867, 0.161], ["V", "4e", 0.0185, 0.1508, 0.3649], ["V", "4e", 0.494, 0.1595, 0.4124], ["Te", "4e", 0.2161, 0.6666, 0.4079], ["O", "4e", 0.0674, 0.1277, 0.2662], ["O", "4e", 0.0749, 0.6202, 0.937], ["O", "4e", 0.1043, 0.0994, 0.941], ["O", "4e", 0.1638, 0.6712, 0.1733], ["O", "4e", 0.3457, 0.6126, 0.5439], ["O", "4e", 0.3626, 0.1372, 0.8595], ["O", "4e", 0.3737, 0.543, 0.9543], ["O", "4e", 0.487, -0.0103, 0.6807]], "relaxed_in": "r²SCAN", "starting_structure": "a measured one from the Crystallography Open Database"}, "ground_state": {"method": "r²SCAN", "program": "our DFT code", "energy_above_hull_meV_per_atom": 3, "magnetic_order": "none"}, "notes_on_the_results": {"notes": ["Charges from +1 to −1 were calculated, in a supercell of 96 atoms whose images lie 11.2 Å apart. There, at one mean-value k-point, away from Γ, VASP relaxed 13 defect structures with PBEsol, and then, with r²SCAN, the best at each charge that the defect held. A relaxation stops, often at its first step in the second functional, once it is predicted to gain under 4 meV more in the first or 8 meV in the second, and that gain is counted. One that runs out of steps may have up to 50 meV left. The size correction (after Kumagai and Oba) uses a static permittivity of 8 to 21 by axis. Of three sites it is on the one that is lowest at a charge of +1, by 0.06 and 0.31 eV in PBEsol. Its other charges were started only there, and on another site its levels may differ. Of the eight sites that O has, only three were calculated.", "Aligned by the mean electrostatic potential, HSE06's valence-band top lies 0.50 eV below r²SCAN's, and its conduction-band bottom 0.56 eV above r²SCAN's, whose gap is 2.82 eV with the supercell's settings. These values leave out spin–orbit coupling, which hardly changes the ground state's gap. Unless it is said below, a deep level stays put while those edges move, so its depth changes by that edge's shift.", "The formation energies and levels are from single points in our DFT code with r²SCAN, at the same k-point, on the structures that VASP relaxed: the perfect cell's and the defect's at charges of +1, 0 and −1. The elements' energies are our DFT code's too, as the chemical potentials are. The structures, the spins, the orbitals that decide which states count and the relaxation that follows a capture are VASP's. So are r²SCAN's own gap and band edges above, and the energy by which the perfect crystal traps a carrier, which therefore compares only roughly with the energies here.", "At a charge of +1, it has 2 V at 1.99 to 2.15 Å and 1 O at 2.35 Å, where O had 2 V at 1.88 to 1.97 Å, 1 Te at 2.16 Å and 1 O at 2.35 Å (of which 1 Te is now 2.47 Å away), and lies 0.3 Å off the site. At a charge of 0, with one unpaired electron and 83% of the atoms' spin on one V, it has 2 V at 1.96 to 2.22 Å, where O had 2 V at 1.88 to 1.97 Å and 1 Te at 2.16 Å (of which 1 Te is now 2.62 Å away), and lies 0.6 Å off the site. At a charge of −1, with two unpaired electrons and 83% of the atoms' spin on two V, it has 2 V at 1.95 to 2.19 Å, where O had 2 V at 1.88 to 1.97 Å and 1 Te at 2.16 Å (of which 1 Te is now 2.79 Å away), and lies 0.7 Å off the site.", "These energies put the crystal 3 meV per atom above its competing phases of other formulas, which is within the functional's error, so it is taken as level with them, which narrows the chemical potentials' range or fixes them.", "Where a closed shell's last filled and first empty orbitals lay close in energy and were at least partly localised, our DFT code relaxed it in r²SCAN both without spin and as a triplet. For the charge of −1, where they lay 0.19 eV apart, the triplet was then relaxed in VASP too, and there it lies 2.00 eV lower than the closed shell once the spread carriers have moved with the band edges (0.87 eV lower before), and so takes its place. No state with opposed spins and no net moment was sought.", "At a charge of 0 the defect can capture a hole from the valence-band top, which frees 2.37 eV. The atoms then move, by 5.1 amu^½ Å in mass-weighted distance, and give 1.19 eV to phonons, so the emission peaks at 1.18 eV. Of that relaxation, 0.32 eV is the correction for the cell's size, mostly for the ions' polarisation beyond it. The motion and its forces are only those within the cell. By the forces that set off that motion, the phonons' mean energy is 67 meV, and so the Huang–Rhys factor is 18. That makes the band 0.66 eV wide at half its height in the cold, and 0.72 eV at 300 K. The two states' parabolas cross 0.29 eV up, which is the classical barrier to capture without light. Any error in HSE06's gap passes into these energies. Stiff modes rule the phonons' mean energy, and far softer ones the atoms' motion, so that Huang–Rhys factor can't be trusted. The hole is taken from its band's edge, though by this method it first traps itself in this crystal, by 0.61 eV, which would lower the zero-phonon line by as much. In our tests in GaN, this method's emission peaks were 0.15 to 0.9 eV too low.", "At a charge of −1 the extra electrons spread widely from each of the search's usual starting structures that settled in PBEsol, whose conduction band lies too low. A DX centre isn't ruled out.", "At a charge of −1, but for the move of the conduction-band bottom to HSE06's, electrons are bound hardly more deeply than in the perfect crystal, if at all, and may lie on the host. So that charge isn't counted. Whether a charge more negative than 0 is stable isn't known, since that turns on an energy that this method can't give.", "These numbers aren't settled, and are only for information. With the Fermi level at the valence-band top, the formation energy came out at 3.77 eV at a charge of −1. Counted from the valence-band top, the runs put the level (0/−1) at 2.81 eV.", "F₂ and O₂ are taken as no richer than at 1000 K and 1 bar, and all else is at 0 K. With the Fermi level less than 1.41 eV above the valence-band top its energy is below zero, so it would form until it had pushed the Fermi level back.", "Each charge's spin was chosen at a k-point that splits degenerate levels, and in PBEsol unless another came close there or a triplet was run as above, so a higher one may be the true one. Only the nearest neighbours are listed, so longer bonds may be left out. In such a compound of V, HSE06's gap may be too wide as well as too narrow, and the levels' depths err with it. The edges' error also passes into the formation energies of charged states, and of those with a shallow or localised carrier."]}, "run_times": {"this_property": ["Our DFT code, r²SCAN single point (48 atoms, 12 k-points): 24 s on 4 vCPUs (AMD EPYC).", "Our DFT code, HSE06 single point with band energies (48 atoms, 12 k-points, bands at 1 k-point): 4.2 min on 32 vCPUs (AMD EPYC).", "Our DFT code, r²SCAN single point with band energies (48 atoms, 30 k-points, bands at 4 k-points): 15 s on 16 vCPUs (AMD EPYC).", "Our DFT code, r²SCAN DFPT Γ-point phonons, permittivity and Born charges with their ground state (48 atoms, 24 k-points, further k-points of its own for the field's response): 4.9 min on 16 vCPUs (AMD EPYC).", "pydefect, finite-size charge corrections, 16 runs: 2 to 4 s each on 4 vCPUs, summing to 44 s.", "Our DFT code, r²SCAN relaxation of a supercell's atoms, to compare its spins, 2 runs (96 atoms, 1 k-point): 5.0 min (6 steps) and 27 min (spin-polarised, 19 steps) on 4 vCPUs (Intel Xeon).", "Our DFT code, r²SCAN single point, 4 runs (96 atoms, 1 k-point): from 49 s to 3.7 min (spin-polarised, charged cell) on 4 vCPUs (Intel Xeon), summing to 6.8 min.", "Its runs, timed or not, include those on the perfect crystal, and any on an element, but not those behind its hull of competing phases."]}}